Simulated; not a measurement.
{"formula": "HfZr3O8", "space_group": "I-42m", "property": "point defect", "of": {"defect": "Cl on O's site", "site": ["O", "8i", 0.2501, 0.2501, 0.8487]}, "method": {"name": "HSE06 supercell at one k-point, with the atoms relaxed from where r²SCAN left them after a search in PBEsol, and corrected for its size, with r²SCAN's changes of energy in a larger supercell of 144 atoms", "program": "VASP 6.6.1, with our DFT code for the band gap and the permittivities, and pydefect 0.10.1 for the correction", "known_error": "Twenty donors' levels were 0.13 eV from measured ones on average, but the eight deeper than 0.1 eV were 0.3 off and the worst 1.2; those tests had no larger supercell and no relaxation in the hybrid."}, "notes": ["Only the nearest neighbours are listed, so longer bonds may be left out. An element's sites are numbered in the order in which the structure lists them.", "The remaining notes are on the crystal's structure and ground state.", "The gap in r²SCAN is typically 20 to 30% too narrow, by our tests."], "caution": "Some of these results are doubtful; see the notes after them.", "values": {"host_band_gap_eV": 5.84, "stable_charges": [1, -1], "transition_levels": [{"charges": "+1/-1", "above_valence_band_eV": 5.03, "below_conduction_band_eV": 0.81}]}, "structure": {"cell": {"a": 5.084, "c": 10.444}, "sites": [["Hf", "2a", 0, 0, 0], ["Zr", "2b", 0, 0, 0.5], ["Zr", "4d", 0, 0.5, 0.25], ["O", "8i", 0.2487, 0.2487, 0.098], ["O", "8i", 0.2501, 0.2501, 0.8487]], "relaxed_in": "r²SCAN", "starting_structure": "an ordered model of a disordered alloy, made by putting other elements into a structure from the Materials Project or the Crystallography Open Database and relaxing it with the learned potential PET-OMat"}, "ground_state": {"method": "r²SCAN", "program": "our DFT code", "energy_above_hull_meV_per_atom": 32, "magnetic_order": "none"}, "notes_on_the_results": {"notes": ["Charges from +1 to −1 were calculated, in a supercell of 60 atoms whose images lie 9.6 Å apart. There, at one mean-value k-point, away from Γ, VASP relaxed 23 defect structures with PBEsol, and then, with r²SCAN, the best at each charge that the defect held. A relaxation stops, often at its first step in the second functional, once it is predicted to gain under 4 meV more in the first or 8 meV in the second, and that gain is counted. One that runs out of steps may have up to 50 meV left. The size correction (after Kumagai and Oba) uses a static permittivity of 18 to 86 by axis. Each of two sites of O had its own search through the charges. The numbers here are for the site O2, on which the defect costs least in r²SCAN, to within 0.05 eV, at a charge of −1.", "VASP then relaxed the perfect cell and four of the defect's structures in HSE06, on the same lattice. The perfect cell's atoms hardly moved. The valence-band top is the perfect cell's highest level, moved by r²SCAN's step from its k-point to the true top. The gap of 5.84 eV is HSE06's by our DFT code on r²SCAN's structure, plus the 0.01 eV by which relaxing widened it at the cell's k-point. These values leave out spin–orbit coupling, which hardly changes the ground state's gap.", "With r²SCAN, VASP also relaxed the states that are stable or nearly so in a larger supercell, of 144 atoms whose images lie 12.0 Å apart, and corrected them likewise. That changed their energies by −0.17 eV at +1, −0.20 eV at 0 and −0.37 eV at −1. HSE06 wasn't run in that cell, and its energies at those charges are given the same changes. A still larger cell might move a level by up to as much again, either way.", "As the Fermi level rises through the gap, the defect's charge goes from +1 to −1. (+1/−1) lies 5.03 eV above the valence-band top and 0.81 eV below the conduction-band bottom. It takes more than one electron at once (negative U), and there the charge 0 lies 0.14 eV higher.", "Counting from the valence-band top, the study from r²SCAN's energies, in HSE06's gap of 5.83 eV on r²SCAN's structure, has (+1/−1) at 4.96 eV.", "At a charge of +1, it has 3 Zr at 2.42 to 2.61 Å, 1 Hf at 2.60 Å and 6 O at 2.64 to 2.69 Å, where O had 3 Zr at 2.07 to 2.39 Å, 1 Hf at 2.40 Å and 6 O at 2.61 Å. At a charge of −1, it has 3 Zr at 2.46 to 2.53 Å, 7 O at 2.62 to 3.00 Å and 1 Hf at 2.85 Å, where O had 3 Zr at 2.07 to 2.39 Å, 1 Hf at 2.40 Å and 6 O at 2.61 Å, and lies 0.3 Å off the site.", "The defect's own relaxation in HSE06 gained 0.01 eV at +1, 0.01 eV at 0 and 0.01 eV at −1.", "The following capture's numbers are only for information, and aren't settled, since one of its two states isn't counted as stable. At a charge of −1 the defect can capture a hole from the valence-band top, which frees 4.89 eV. The atoms then move, by 11.2 amu^½ Å in mass-weighted distance, and give 0.85 eV to phonons, so the emission peaks at 4.04 eV. Of that relaxation, 0.23 eV is the correction for the cell's size, mostly for the ions' polarisation beyond it. The motion and its forces are only those within the cell. By the forces that set off that motion, the phonons' mean energy is 57 meV, and so the Huang–Rhys factor is 15. That makes the band 0.52 eV wide at half its height in the cold, and 0.58 eV at 300 K. The two states' parabolas cross 4.8 eV up, which is the classical barrier to capture without light. Any error in HSE06's gap passes into these energies. This capture is at the level (0/−1), 4.89 eV above the valence-band top and 0.95 eV below the conduction-band bottom. That isn't among the levels above, since the state at a charge of 0 misses being stable by 0.14 eV where it comes nearest. In that state, with one unpaired electron and 70% of the atoms' spin on two Zr, it has 3 Zr at 2.46 to 2.78 Å, 1 Hf at 2.52 Å and 6 O at 2.65 to 2.78 Å, where O had 3 Zr at 2.07 to 2.39 Å, 1 Hf at 2.40 Å and 6 O at 2.61 Å, and lies 0.3 Å off the site.", "The levels on the other site are only for information, and are from r²SCAN's energies in the first supercell, counted from HSE06's valence-band top. On O1 it costs 0.16 eV less in mid-gap, and has (+1/0) at 5.19 eV; (0/−1) unsettled at 5.28 eV.", "HSE06 often makes so wide a gap too narrow, by a few tenths of an eV or, in the widest, by over 2 eV, so levels may lie further from one edge or both than is given, and one just inside the true gap may be missed."]}, "run_times": {"this_property": ["Our DFT code, HSE06 single point with band energies (12 atoms, 75 k-points, bands at 7 k-points): 78 s on 16 vCPUs (AMD EPYC).", "Our DFT code, r²SCAN single point with band energies (12 atoms, 147 k-points, bands at 4 k-points): 10 s on 4 vCPUs (AMD EPYC).", "Our DFT code, r²SCAN DFPT Γ-point phonons, permittivity and Born charges with their ground state (12 atoms, 75 k-points, 75-point k-mesh for the density and further k-points of its own for the field's response): 21 s on 16 vCPUs (AMD EPYC).", "pydefect, finite-size charge corrections, 40 runs: 1 to 3 s each on 4 vCPUs (AMD EPYC), summing to 84 s.", "Its runs, timed or not, include those on the perfect crystal, and the semilocal search for the defect's structures."]}}